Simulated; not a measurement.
{"formula": "La3CuO", "space_group": "Cmcm", "property": "electric field gradients and quadrupole couplings", "method": {"name": "r²SCAN", "program": "dft", "known_error": "In our tests on 74 crystals, none a known magnet or with a U, 83 quadrupole couplings lay typically 10% from the measured ones, but small ones can be far off, and in four salts with nearly degenerate d orbitals Fe's Mössbauer splittings were mostly 1.6 to 3 times too large."}, "notes": ["The gradients are for atoms at rest. Vzz is the tensor's principal value of largest size. A coupling is the size of eQVzz/h, for the isotope's tabulated quadrupole moment Q (Stone, IAEA, INDC(NDS)-0833, 2021). A site's number counts its element's sites in the structure's order."], "caution": "Some of these results are doubtful; see the notes after them.", "structure": {"cell": {"a": 3.868, "b": 12.689, "c": 9.927}, "sites": [["La", "4c", 0, 0.0662, 0.25], ["La", "8f", 0, 0.372, 0.0619], ["Cu", "4c", 0, 0.7523, 0.25], ["O", "4a", 0, 0, 0]], "relaxed_in": "r²SCAN", "starting_structure": "a calculated one from the Alexandria database"}, "values": {"sites": {"La1": {"Vzz_1e21_V_per_m2": -10.5, "asymmetry": 0.44, "isotope": "139La", "quadrupole_coupling_size_MHz": 52.4, "highest_NQR_line_MHz": 11.0}, "La2": {"Vzz_1e21_V_per_m2": 12.8, "asymmetry": 0.07, "isotope": "139La", "quadrupole_coupling_size_MHz": 63.8, "highest_NQR_line_MHz": 13.7}, "Cu": {"Vzz_1e21_V_per_m2": 3.04, "asymmetry": 0.54, "Vzz_axis": "along a", "isotope": "63Cu", "quadrupole_coupling_size_MHz": 16.2, "highest_NQR_line_MHz": 8.47}, "O": {"Vzz_1e21_V_per_m2": -0.23, "asymmetry": 0.47, "isotope": "17O", "quadrupole_coupling_size_MHz": 0.145, "highest_NQR_line_MHz": 0.042}}}, "ground_state": {"method": "r²SCAN", "program": "dft", "energy_above_hull_meV_per_atom": 52, "magnetic_order": "ferromagnetic", "kind_of_order_is_decided_in_this_method": false}, "notes_on_the_results": {"notes": ["The run for the nuclei lost most of the crystal's weak moments, so its values aren't those of the magnetic state.", "At Cu, a coarser mesh of k-points changes the gradient by 5%.", "By Löwdin's projections, Cu's d orbitals hold 9.68 electrons, and dxy + dx²−y² − (dxz + dyz)/2 − dz² is −0.01, with z along the axis of Vzz. These counts move charge from anions to cations, so they compare only between sites with like neighbours, and to about 0.03 electron. A positive imbalance makes Vzz more positive, but uneven p orbitals, which aren't counted, often outweigh it.", "At La1, La2 and O, a coarser mesh of k-points may change the gradient by up to a quarter, or by 0.04 × 10²¹ V/m² where it is small.", "The remaining notes are on the crystal's structure and ground state.", "Another structure of this formula, one built by analogy with a form of La₃AuO, in space group Pnma, lies 40 meV per atom below the crystal.", "The magnetic order is undecided, since the lowest states are too close to rank with confidence. DFT often gives a metal weak moments that the real one lacks, so this one's may not be real."]}, "run_times": {"this_property": ["r²SCAN single point with electric field gradients, 2 runs (10 atoms, spin-polarised): 78 s (800 k-points) and 6.0 min (1,800 k-points) on 16 vCPUs (AMD EPYC).", "r²SCAN single point, 2 runs (10 atoms, 432 k-points, spin-polarised): 78 s to 2.7 min each on 16 vCPUs (AMD EPYC).", "Together these used 3.0 vCPU-hours."]}}